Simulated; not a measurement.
{"formula": "TiS3", "space_group": "P2_1/m", "property": "the gap and the moments in HISS, a hybrid with two range separations", "method": {"name": "a middle-range hybrid, starting from the crystal as relaxed in r²SCAN+rVV10", "program": "dft", "run_in": "HISS", "in_general": "HISS has exact exchange only at middle range (Lucero et al., 2012). Spin–orbit coupling and zero-point motion are left out. Allowing for those, in our tests it usually beat HSE06 in main-group semiconductors above 1.5 eV (tetrahedral ones mostly within 0.3), copper and silver halides, and wide-gap ionic crystals, though there it stays too narrow. Narrower gaps were too wide, and transition-metal oxides' by up to 3 eV. The DFT code gives the levels and the moments, and our own scripts find the band edges among them.", "caveats": ["The authors of HISS fitted its three parameters partly to the band gaps of a small set of solids, and this crystal may have been among them."]}, "notes": ["The DFT code calculated the crystal as relaxed in r²SCAN+rVV10, with no atom moved, in HISS, which has exact exchange only at middle range, on PBE: at most 36%, where two electrons are 0.8 Å apart, and none where they meet or are far apart."], "values": {"band_gap_by_HISS_in_eV": 1.47, "excess_of_the_least_direct_gap_over_the_band_gap_by_HISS_in_eV": 0.02}, "structure": {"cell": {"a": 4.996, "b": 3.402, "c": 8.818, "beta": 97.44}, "sites": [["Ti", "2e", 0.2155, 0.25, 0.3476], ["S", "2e", 0.0293, 0.25, 0.822], ["S", "2e", 0.6227, 0.25, 0.8254], ["S", "2e", 0.7381, 0.25, 0.4498]], "relaxed_in": "r²SCAN+rVV10", "starting_structure": "a measured one from the Crystallography Open Database"}, "notes_on_the_results": {"notes": ["Band gap (HISS): 1.47 eV, indirect, from Γ to the zone-boundary point k = (0, 0, 0.5). The least direct gap is 1.49 eV, at the zone-boundary point k = (0, 0, 0.5). r²SCAN+rVV10's own gap is 0.48 eV, and its least direct gap is 0.51 eV. Here k is in the reciprocal axes of the conventional cell."]}, "run_times": {"this_calculation": ["HISS single point with band energies (8 atoms, 120 k-points, bands at 2 k-points): 70 s on 16 vCPUs (Intel Xeon)."]}}